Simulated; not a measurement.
{"formula": "MnGaPaO5", "space_group": "C2/c", "property": "refractive index and optical absorption", "method": {"name": "r²SCAN+U by independent particles, moved to HSE06's gap, without excitons, local fields, phonons or spin–orbit coupling", "program": "dft", "known_error": "We have no test on magnets, and in our tests on 54 other crystals with direct gaps over 1.2 eV, it missed the refractive index measured below the gap by 3% on average."}, "notes": ["In a magnet one shift for all transitions is crude, and those within an ion's own shell, which colour many such crystals, are missing. If p, d or f levels of Pa form a band edge, spin–orbit coupling mixes them, which can brighten a weak or forbidden transition, though not one that parity forbids, and can shrink the spread between polarisations. r²SCAN+U misplaces the f levels of Pa, so the transitions from or to them are unreliable.", "Spin–orbit coupling, which is left out, narrows the band gap by an estimated 0.19 eV, and may move the onsets by as much.", "The onsets share the error of HSE06's gap. In our tests on 44 magnetic insulators of 3d metals, HSE06 missed the measured gap, mostly an edge of absorption, by 0.7 eV on average, and was usually too wide.", "Coordinates of k are in the reciprocal axes of the conventional cell.", "The remaining notes are on the crystal's structure and ground state.", "Few compounds of Pa have been made, so a missing competing phase is likelier than usual.", "In our tests on oxides of divalent Mn or Ni, the gap in r²SCAN with a U was mostly too narrow, by up to 1.8 eV.", "With spin–orbit coupling a gap in r²SCAN+U is usually too narrow, so it needn't be nearer the real one than the gap without.", "r²SCAN+U can choose the wrong magnetic order, or give one to a crystal that really has none."], "structure": {"cell": {"a": 5.943, "b": 9.442, "c": 6.833, "beta": 99.27}, "sites": [["Mn", "4e", 0, 0.3207, 0.25], ["Ga", "4a", 0, 0, 0], ["Pa", "4e", 0, 0.6599, 0.25], ["O", "4e", 0, 0.8978, 0.25], ["O", "8f", 0.1581, 0.1652, 0.1195], ["O", "8f", 0.1716, 0.4103, 0.4973]], "relaxed_in": "r²SCAN+U (U = 1.7 eV on Mn)", "starting_structure": "a calculated one from the Alexandria database"}, "values": {"refractive_index_at_long_wavelengths": 2.16, "electronic_permittivity": 4.68, "refractive_index_at_589_nm": 2.24, "refractive_index_at_589_nm_by_polarisation": {"along b": 2.18, "at 14° from c": 2.24, "at 23° from a": 2.28}, "birefringence_at_long_wavelengths": 0.105, "birefringence_at_589_nm": 0.107, "abbe_number": 21, "onset_of_direct_absorption_at_1_per_μm_eV": 3.66, "onset_above_band_gap_eV": 0.09, "onset_of_direct_absorption_at_10_per_μm_eV": 3.81, "direct_absorption_at_589_nm_per_μm": 0, "efficiency_of_an_ideal_solar_cell_0.5_μm_thick_by_direct_absorption_percent": 0.7}, "ground_state": {"method": "r²SCAN+U", "program": "dft", "energy_above_hull_meV_per_atom": 275, "magnetic_order": "antiferromagnetic"}, "notes_on_the_results": {"notes": ["Every transition is moved up by 1.29 eV, which makes the least direct gap 3.63 eV, as in HSE06. The band gap in HSE06 is 3.57 eV, and without phonons nothing is absorbed between the two.", "The transition across r²SCAN+U's least direct gap, at a point near k = (0.31, 0, 0.09), is weak: its Kane energy 2|p|²/m is 0.05 eV, as a mean over polarisations. That is summed over the 2 transitions within about 0.03 eV of the lowest. No transition at that point up to 3.0 eV higher has a mean Kane energy of 1 eV.", "Some polarisation reaches 1 per μm at 3.64 eV, and at 3.73 eV all of them do, a spread of 0.09 eV. The first polarisation lies along b and the last nearly perpendicular to the bc plane, 90° apart.", "Up to 11 eV, the mean ε₂, smoothed by 0.1 eV, has a peak of 4.9 at 9.7 eV."]}, "run_times": {"this_property": ["HSE06 single point with band energies (16 atoms, 45 k-points, bands at 8 k-points, spin-polarised): 3.0 min on 16 vCPUs (AMD EPYC).", "r²SCAN+U single point with independent-particle optics, 2 runs (16 atoms, 245 k-points, spin-polarised): 73 s (1 k-point for the optics, 57 empty bands) and 9.5 min (78 empty bands, k·p interpolation between the k-points) on 16 vCPUs.", "Together these used 3.7 vCPU-hours."]}}